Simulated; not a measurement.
{"formula": "VCr5Ir6", "space_group": "Immm", "property": "relaxed structure and formation energy", "method": {"name": "r²SCAN", "program": "dft", "known_error": "On magnetic metals in our tests, it missed measured formation enthalpies by 0.08 eV per atom and volumes by 2% on average. Its competing phases and elements may have used any of our builds. Put on one zero, their energies agreed within 0.13 meV per atom in nine of ten, but about one magnetic run in fifty ended in another state."}, "notes": ["A learned potential took the relaxation's first steps, and DFT finished it. No distortion of lower symmetry was looked for, except any that an order of spins or orbitals brings, so the crystal may be unstable against one.", "The values with spin–orbit coupling rest on a further run, with no atom moved and the spins started along c. All the others leave it out.", "The hull is built from a list of measured and predicted phases of these elements, in the same method. Most of those were relaxed by a learned potential and then loosely by DFT, which in a few left the potential's cell as it was.", "In our tests the cohesive energies of 22 transition metals missed by 0.4 eV per atom on average, and a compound carries its elements' errors in proportion.", "The states at the Fermi level are averaged over about 0.1 eV.", "A label such as Cr1 counts that element's sites, in the structure's order.", "The formation energy is relative to bcc V, antiferromagnetic bcc Cr and fcc Ir.", "Our list of phases has no other structure of this formula, so none was compared.", "r²SCAN puts the magnetic metals Cr, Fe and Co too low in energy beside many of their compounds, so one that has been made can seem unstable, most of all where that element is among its competing phases. In our tests, the formation energies of CoSb, Co₂P, Zr₂Co, HfCo₂, FeGe, FeSi and Cr₃Si lay about 0.1 to 0.2 eV per atom above measured ones, but those of Pt's alloys with Cr or Fe (CrPt₃, FePt, FePt₃ and Fe₃Pt) lay about as far below.", "r²SCAN can give a metal moments that are too large, or that the real one lacks, and can choose the wrong order.", "r²SCAN's large moments on Cr made several metals' volumes over 5% too large in our tests."], "structure": {"cell": {"a": 3.875, "b": 7.276, "c": 11.607}, "sites": [["V", "2a", 0, 0, 0], ["Cr", "2d", 0.5, 0, 0.5], ["Cr", "4i", 0, 0, 0.3386], ["Cr", "4j", 0.5, 0, 0.1761], ["Ir", "4h", 0, 0.2639, 0.5], ["Ir", "8l", 0, 0.2426, 0.1662]], "relaxed_in": "r²SCAN", "before_relaxation": {"source": "a calculated one from the Alexandria database", "space_group": "Immm", "cell": {"a": 3.802, "b": 7.401, "c": 11.453}, "sites": [["V", "2a", 0, 0, 0], ["Cr", "2d", 0.5, 0, 0.5], ["Cr", "4i", 0, 0, 0.3303], ["Cr", "4j", 0.5, 0, 0.1727], ["Ir", "4h", 0, 0.2502, 0.5], ["Ir", "8l", 0, 0.2496, 0.1671]]}}, "values": {"formation_energy_eV_per_atom": -0.307, "energy_above_hull_meV_per_atom": 2, "cohesive_energy_eV_per_atom": 5.71, "band_gap_eV": 0.0, "states_at_fermi_level_per_eV_per_atom": 0.9, "unenhanced_sommerfeld_coefficient_mJ_per_K2_per_mol_of_atoms": 2.11, "density_g_per_cm3": 14.86, "volume_Å3_per_atom": 13.64, "magnetic_order": "antiferromagnetic", "kind_of_order_is_decided_in_this_method": true, "net_moment_μB_per_formula_unit": 0.0, "formation_energy_with_spin_orbit_eV_per_atom": -0.307, "band_gap_with_spin_orbit_eV": 0.0, "states_at_fermi_level_with_spin_orbit_per_eV_per_atom": 0.91, "dimensions_of_bonding": 3, "is_polar": false, "nearest_neighbours_Å": {"V–Ir": 2.59, "Cr–Ir": 2.62}, "neighbours": {"V": "8 Ir (4 at 2.59 and 4 at 2.61 Å) and 4 Cr at 2.82 Å [cuboctahedron]", "Cr1": "8 Ir (4 at 2.69 and 4 at 2.73 Å) and 4 Cr at 2.69 Å [cuboctahedron]", "Cr2": "8 Ir (2 at 2.67, 2 at 2.68 and 4 at 2.70 Å) and 4 Cr (2 at 2.69 and 2 at 2.70 Å) [cuboctahedron]", "Cr3": "8 Ir (6 at 2.62 and 2 at 2.67 Å), 2 Cr at 2.70 Å and 2 V at 2.82 Å [cuboctahedron]", "Ir1": "2 V at 2.59 Å, 6 Cr (2 at 2.67, 2 at 2.68 and 2 at 2.73 Å) and 4 Ir at 2.73 Å [cuboctahedron]", "Ir2": "1 V at 2.61 Å, 7 Cr at 2.62 to 2.70 Å and 4 Ir (2 at 2.73 and 2 at 2.75 Å) [cuboctahedron]"}, "shortest_distances_of_other_pairs_Å": {"V–V": 3.88}, "lowest_mixture_of_other_formulas": [{"formula": "CrIr", "space_group": "Pmma", "share_of_atoms": 0.5, "formation_energy_eV_per_atom": -0.249, "structure_is_by_analogy": true}, {"formula": "VIr3", "space_group": "P6_3/mmc", "share_of_atoms": 0.333, "formation_energy_eV_per_atom": -0.554, "structure_is_from": "the Materials Project"}, {"formula": "Cr", "share_of_atoms": 0.167}], "energy_above_that_mixture_meV_per_atom": 2}, "notes_on_the_results": {"notes": ["The VIr₃ in the mixture lies 19 meV per atom below a measured form, which is in space group Pm-3m (COD 1538096)."]}, "run_times": {"relaxation_and_ground_state": ["The learned potential PET-OMat, first guess at the structure, which DFT may not use (12 atoms): 9 s on 4 vCPUs (AMD EPYC).", "r²SCAN single point (12 atoms, 72 k-points, spin-polarised): 74 s on 4 vCPUs (Intel Xeon).", "r²SCAN relaxation, 5 runs (spin-polarised): from 22 s (12 atoms, 288 k-points, 7 steps) to 57 s (12 atoms, 540 k-points, 6 steps) on 16 vCPUs (AMD EPYC), summing to 2.9 min.", "r²SCAN single point (12 atoms, 300 k-points, light settings): 30 s on 4 vCPUs (Intel Xeon).", "r²SCAN single point, 54 runs (spin-polarised): from 6 s (12 atoms, 300 k-points, light settings) to 77 s (24 atoms, 180 k-points, light settings) on 16 vCPUs, summing to 20 min.", "r²SCAN single point with band energies (24 atoms, 270 k-points, bands at 150 k-points, spin-polarised): 52 s on 16 vCPUs (AMD EPYC).", "r²SCAN single point with density of states (24 atoms, 72 k-points, 576-point k-mesh for the density of states, spin-polarised): 33 s on 16 vCPUs (AMD EPYC).", "r²SCAN+SOC single point with density of states (24 atoms, 72 k-points, 576-point k-mesh for the density of states): 3.4 min on 16 vCPUs (AMD EPYC).", "Together these used 7.5 vCPU-hours."]}}